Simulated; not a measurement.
{"formula": "Fe2PtAu", "space_group": "Pmmm", "property": "orbital make-up of the electronic states", "method": {"name": "r²SCAN, with Löwdin's projections of the states", "program": "our DFT code", "known_error": "In our tests on 61 crystals, our DFT code and VASP agreed within 0.05 eV on a centre and 1 point on a share nine times in ten, but another choice of orbitals often changes a share by 10 to 60% of itself, and typically moves a centre by 0.1 eV, or by 0.3 for an early metal's d and 0.7 for a metal's p."}, "notes": ["Our DFT code projects the states on free atoms' orbitals, made orthogonal by Löwdin's method, and our own script averages over energy, so counts and shares are approximate.", "A shell's centre is the mean energy of the middle 80% of its filled states, over all its element's atoms, and its marks are the means around their 10% and 90% points. Its count includes its share of the bonds, so a formally empty shell has one too.", "Energies are from the Fermi level, and states are counted down to −12 eV. A shell may have gaps between its marks, so its centre is a mean and needn't be a level. Weight in a distant band can pull a mark far out, and the centre too.", "Densities of states are of both spins, and are converged to about 5%, except beside narrow peaks and in dips. Those at the Fermi level are averaged over about 0.1 eV, so beside a steep edge they take in its tail.", "The rest of the states lies in shells that aren't named, such as most elements' outer s, or in no orbital, as between the atoms. Most metals' empty p shells aren't projected on, so their neighbours' counts and shares take in part of that weight.", "These states are calculated without spin–orbit coupling, which would split Au 5d and Pt 5d.", "The remaining notes are on the crystal's structure and ground state.", "r²SCAN puts the magnetic metals Cr, Fe and Co too low in energy beside many of their compounds, so one that has been made can seem unstable, most of all where that element is among its competing phases.", "r²SCAN can give a metal moments that are too large, or that the real one lacks, and can choose the wrong order."], "values": {"filled_shells": {"Fe 3d": {"electrons_per_atom": 6.6, "centre_eV": -3.17, "lower_mark_eV": -5.5, "upper_mark_eV": -0.8}, "Pt 5d": {"electrons_per_atom": 9.1, "centre_eV": -3.89, "lower_mark_eV": -6.3, "upper_mark_eV": -1.7}, "Au 5d": {"electrons_per_atom": 9.6, "centre_eV": -5.28, "lower_mark_eV": -6.9, "upper_mark_eV": -2.8}}, "states_at_the_fermi_level_per_eV_per_atom": 0.49, "mean_states_per_eV_per_atom_in_ranges_from_the_fermi_level": {"−1.5 to 0 eV": 0.69, "−0.3 to 0 eV": 0.56, "0 to 0.3 eV": 0.49, "0 to 1.5 eV": 0.83}, "shares_at_the_fermi_level_percent": {"Fe 3d": 62, "Pt 5d": 8, "Au 5d": 6, "the rest": 23}, "states_at_the_fermi_level_per_eV_per_atom_of_its_element": {"Fe 3d": 0.61, "Pt 5d": 0.17, "Au 5d": 0.12}}, "structure": {"cell": {"a": 2.75, "b": 3.856, "c": 5.456}, "sites": [["Fe", "2q", 0, 0, 0.2319], ["Pt", "1f", 0.5, 0.5, 0], ["Au", "1h", 0.5, 0.5, 0.5]], "relaxed_in": "r²SCAN", "starting_structure": "a calculated one from the Alexandria database"}, "ground_state": {"method": "r²SCAN", "program": "our DFT code", "energy_above_hull_meV_per_atom": 64, "magnetic_order": "ferromagnetic"}, "notes_on_the_results": {"notes": ["Within 1.5 eV of the Fermi level the density of states, per eV and atom and averaged over about 0.1 eV, is highest (1.29) at +1.40 eV. Within 1.5 eV of the Fermi level it is lowest (0.41) at +0.35 eV."]}, "run_times": {"this_property": ["Our DFT code, r²SCAN single point with density of states (4 atoms, 819 k-points, 4,896-point k-mesh for the density of states, spin-polarised): 26 s on 16 vCPUs (AMD EPYC)."]}}